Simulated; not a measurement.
{"formula": "YCd", "space_group": "Pm-3m", "property": "orbital make-up of the electronic states", "method": {"name": "r²SCAN, with Löwdin's projections of the states", "program": "our DFT code", "known_error": "In our tests on 61 crystals, our DFT code and VASP agreed within 0.05 eV on a centre and 1 point on a share nine times in ten, but another choice of orbitals often changes a share by 10 to 60% of itself, and typically moves a centre by 0.1 eV, or by 0.3 for an early metal's d and 0.7 for a metal's p."}, "notes": ["Our DFT code projects the states on free atoms' orbitals, made orthogonal by Löwdin's method, and our own script averages over energy, so counts and shares are approximate.", "A shell's centre is the mean energy of the middle 80% of its filled states, over all its element's atoms, and its marks are the means around their 10% and 90% points. Its count includes its share of the bonds, so a formally empty shell has one too.", "In our tests against measurement (in arXiv:1505.05245 and arXiv:2007.11150), r²SCAN put the d states of Zn and Cd 1.6 to 3.2 eV too high.", "Energies are from the Fermi level, and states are counted down to −17 eV. A shell may have gaps between its marks, so its centre is a mean and needn't be a level. Weight in a distant band can pull a mark far out, and the centre too.", "Densities of states are of both spins, and are converged to about 5%, except beside narrow peaks and in dips. Those at the Fermi level are averaged over about 0.1 eV, so beside a steep edge they take in its tail.", "The rest of the states lies in shells that aren't named, such as most elements' outer s, or in no orbital, as between the atoms. Most metals' empty p shells aren't projected on, so their neighbours' counts and shares take in part of that weight.", "The d shell of Y is wide enough to take in part of the neighbours' states, so its weight in the filled states and at the Fermi level can be too high."], "values": {"filled_shells": {"Y 4d": {"electrons_per_atom": 2.4, "centre_eV": -1.6, "lower_mark_eV": -4.6, "upper_mark_eV": -0.2}, "Cd 4d": {"electrons_per_atom": 9.9, "centre_eV": -8.92, "lower_mark_eV": -9.1, "upper_mark_eV": -8.7}}, "states_at_the_fermi_level_per_eV_per_atom": 0.82, "mean_states_per_eV_per_atom_in_ranges_from_the_fermi_level": {"−1.5 to 0 eV": 0.72, "−0.3 to 0 eV": 0.75, "0 to 0.3 eV": 1.01, "0 to 1.5 eV": 0.83}, "shares_at_the_fermi_level_percent": {"Y 4d": 79, "Cd 4d": 1, "the rest": 19}, "states_at_the_fermi_level_per_eV_per_atom_of_its_element": {"Y 4d": 1.3, "Cd 4d": 0.021}}, "structure": {"cell": {"a": 3.737}, "sites": [["Y", "1a", 0, 0, 0], ["Cd", "1b", 0.5, 0.5, 0.5]], "relaxed_in": "r²SCAN", "starting_structure": "a measured one from the Crystallography Open Database"}, "ground_state": {"method": "r²SCAN", "program": "our DFT code", "energy_above_hull_meV_per_atom": 0, "magnetic_order": "none"}, "notes_on_the_results": {"notes": ["Within 1.5 eV of the Fermi level the density of states, per eV and atom and averaged over about 0.1 eV, is highest (1.36) at +1.30 eV. Within 1.5 eV of the Fermi level it is lowest (0.16) at +0.70 eV."]}, "run_times": {"this_property": ["Our DFT code, r²SCAN single point with density of states (2 atoms, 10×10×10 k-mesh, 18×18×18 k-mesh for the density of states): 4 s on 4 vCPUs (AMD EPYC)."]}}